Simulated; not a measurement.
{"property": "binding energies and charge levels of a defect pair", "host": "bixbyite In₂O₃", "formula": "In2O3", "space_group": "Ia-3", "defect": "C on a site of O next to Mg on a site of In", "symbol": "C_O–Mg_In", "method": "The defects' values and the gaps are calculated by DFT, and not measured. The main ones are the hybrid HSE06's, with PBE0's and r²SCAN's beside them where those were obtained. The program is the DFT code (and for some runs version 0.2.0), a plane-wave PAW code, at 420 eV, with one mean-value k-point in each supercell. In every functional the cell is held at r²SCAN's lattice, and the host's sites and the distances between them are r²SCAN's. At each charge r²SCAN relaxed many starts in the small cell (sites, bonds made or broken, spins and random moves), and the best of those in the main cell. HSE06 then relaxed the best few at the charges that might be stable, with further starts where a carrier might settle on one atom. PBE0, whose gap is wider, relaxed HSE06's lowest states again. Charged cells have Kumagai and Oba's correction (Phys. Rev. B 89, 195205), by our own code, with the static permittivity. Band edges are the perfect crystal's in the same functional, a hybrid's from a coarse mesh plus r²SCAN's change to a fine one, and they aren't shifted to the measured gap. As a check of the size, r²SCAN's lowest structures were relaxed again in the large cell. There is no spin–orbit coupling, dispersion term or vibrational energy. Each run's spin is collinear and fixed. Open shells with no net spin were tried only on dangling bonds in a covalent crystal, or where some moments had turned over by themselves. Holes on separate anions were mostly tried only with parallel spins, so their net spin is undecided.", "known_error": "Against 60 measured levels of pairs, most of them in Si and none a deep one in an oxide, this method's HSE06 missed by 0.09 eV on average and by at most 0.42, so close levels or spins may be in the wrong order, and 14 of the 60 came out metastable or at or beyond a band's edge. Against 18 measured binding energies HSE06 missed by 0.21 eV on average and by at most 0.74, nearly always binding too strongly. Other functionals' values weren't checked against measurements. Levels in wide-gap oxides and nitrides are probably less sure, since they move with the share of exact exchange. The large cell moved about 95% of r²SCAN's levels and bindings by 0.09 eV or less, though it tends to move a layered host's further. Searching 61 defects again, with three times the random moves, found a lower state in HSE06 for 5 of them, by 0.2 to 0.5 eV, and at 7 of 183 stable charges.", "definitions": "The two parts are nearest neighbours of their kinds of site, except where an atom has left its site and joins them, and an interstitial lies beside its partner or on an atom beside it. A binding energy is the separate parts' energy less the pair's, so it's positive where they attract. At a fixed charge the parts share it in the cheapest way that their counted states allow, which may leave a hole (h⁺) or an electron (e⁻) to the crystal. At a given Fermi level each has its own stable charge, and electrons come and go at that level. A neutral defect is the lowest of its neutral state and its charged ones with their carriers given to the crystal, at the band's edge or self-trapped. Each charge has the lowest sites, shape and spin that were found for it, so a level may join states on unlike sites. Levels are thermodynamic. Stable charges, structures and unlabelled values are HSE06's. A level at or just beyond an edge is of a localised state, and may lie inside the real gap, above all where HSE06's is too narrow. Another functional's values are for the same charges, from its own valence band, and may lie outside its own gap. They're left out where no such state was obtained in it, or its lowest isn't counted. A state isn't counted if a carrier has over 30% of its weight spread on the far half of the atoms, so shallow, hydrogen-like levels are missing, and such a donor or acceptor shows as charged across the gap. Nor is one in which the host breaks down at an extreme charge, by joining its anions with more holes than the parts bring or by further atoms leaving their sites, though most that have a milder charge's shape do count, as do most pairs with v_O at +2. Such states weren't searched in full. A state's energy is its cell's less the perfect cell's, with its electrons exchanged at the valence band's top and no reservoir for its atoms. Its nearest atoms are in Å from its middle. An atom's moment is the spin in its share of the cell, which can be a neighbour's dangling bond's. A small v is a vacancy.", "notes_with_values_in_HSE06_unless_they_name_another_method": ["Some of these results are doubtful; see the notes after them."], "band_gap_eV": {"HSE06": 2.6, "PBE0": 3.3, "r2SCAN": 1.66}, "binding_energies": {"at_fixed_charge": [{"reaction": "C_O(+6) + Mg_In(-1) → C_O–Mg_In(+5)", "binding_eV": {"HSE06": 3.41, "PBE0": 3.42, "r2SCAN": 3.52, "r2SCAN_in_the_large_cell": 3.44}}, {"reaction": "C_O(+4) + Mg_In(-1) → C_O–Mg_In(+3)", "binding_eV": {"HSE06": 2.26, "PBE0": 2.26, "r2SCAN": 2.25, "r2SCAN_in_the_large_cell": 2.14}}], "by_fermi_level_in_HSE06": [{"fermi_level": "the host's own trapped hole's", "reaction": "C_O(+6) + Mg_In(+1) + 2 e⁻ → C_O–Mg_In(+5)", "doubt": "Undecided, since in HSE06 it would move by -1.6 eV with the rearranged states that aren't counted.", "binding_eV": {"HSE06": 2.52}}, {"fermi_level": "mid-gap", "reaction": "C_O(+6) + Mg_In(-1) → C_O–Mg_In(+5)", "binding_eV": {"HSE06": 3.41}}, {"fermi_level": "the conduction band's bottom", "reaction": "C_O(+2) + Mg_In(-1) → C_O–Mg_In(+3) + 2 e⁻", "binding_eV": {"HSE06": 1.53}}], "between_neutral_defects_in_HSE06": {"binding_eV": {"HSE06": 3.38}, "with_their_carriers_in_the_crystal": ["C_O–Mg_In(+3)", "C_O(+2)"]}}, "stable_charges_in_HSE06": [5, 3], "charge_transition_levels": [{"transition": "(+5/+3)", "above_valence_band_eV": {"HSE06": 1.92, "PBE0": 2.3, "r2SCAN": 1.03, "r2SCAN_in_the_large_cell": 1.06}, "below_conduction_band_in_HSE06_eV": 0.68}], "levels_of_metastable_charges_between": [{"transition": "(+5/+4)", "above_valence_band_eV": {"HSE06": 2.22, "PBE0": 2.63}, "below_conduction_band_in_HSE06_eV": 0.38}, {"transition": "(+4/+3)", "above_valence_band_eV": {"HSE06": 1.62, "PBE0": 1.96}, "below_conduction_band_in_HSE06_eV": 0.98}], "levels_at_or_just_beyond_an_edge_in_HSE06": [{"transition": "(+3/0)", "above_valence_band_eV": {"HSE06": 2.91, "r2SCAN": 2.05}, "below_conduction_band_in_HSE06_eV": -0.31}], "parts_alone": {"C_O": {"stable_charges_in_HSE06": [6, 4, 2], "charge_transition_levels": [{"transition": "(+6/+4)", "above_valence_band_eV": {"HSE06": 1.34, "PBE0": 1.72, "r2SCAN": 0.39, "r2SCAN_in_the_large_cell": 0.41}, "below_conduction_band_in_HSE06_eV": 1.26}, {"transition": "(+4/+2)", "above_valence_band_eV": {"HSE06": 2.24, "PBE0": 2.63, "r2SCAN": 1.45}, "below_conduction_band_in_HSE06_eV": 0.36}], "levels_of_metastable_charges_between": [{"transition": "(+6/+5)", "above_valence_band_eV": {"HSE06": 1.45, "PBE0": 1.84, "r2SCAN": 0.59, "r2SCAN_in_the_large_cell": 0.53}, "below_conduction_band_in_HSE06_eV": 1.16}, {"transition": "(+5/+4)", "above_valence_band_eV": {"HSE06": 1.24, "PBE0": 1.6, "r2SCAN": 0.19, "r2SCAN_in_the_large_cell": 0.3}, "below_conduction_band_in_HSE06_eV": 1.36}, {"transition": "(+3/+2)", "above_valence_band_eV": {"HSE06": 1.51, "r2SCAN": 0.74}, "below_conduction_band_in_HSE06_eV": 1.1}], "levels_at_or_just_beyond_an_edge_in_HSE06": [{"transition": "(+2/-1)", "above_valence_band_eV": {"HSE06": 2.73, "PBE0": 3.11, "r2SCAN": 1.87}, "below_conduction_band_in_HSE06_eV": -0.13, "below_conduction_band_in_PBE0_eV": 0.19}]}, "Mg_In": {"stable_charges_in_HSE06": [1, 0, -1], "charge_transition_levels": [{"transition": "(+1/0)", "above_valence_band_eV": {"HSE06": 0.36, "PBE0": 0.74, "r2SCAN": -0.05, "r2SCAN_in_the_large_cell": -0.04}, "below_conduction_band_in_HSE06_eV": 2.25}, {"transition": "(0/-1)", "above_valence_band_eV": {"HSE06": 0.76, "PBE0": 1.14, "r2SCAN": 0.22, "r2SCAN_in_the_large_cell": 0.22}, "below_conduction_band_in_HSE06_eV": 1.84}]}}, "states": [{"method": "HSE06", "charge": 5, "stable_for_fermi_levels_eV": [0.0, 1.92], "net_spin_μB": 0, "structure": "One C lies between the sites, with 4 O at 1.37 to 1.42 Å. One Mg lies 0.46 Å from a 6-fold site of In, with 5 O at 1.99 to 2.37 Å. A 4-fold site of O is empty, 3.80 Å from the C and 2.56 Å from the Mg. Those two atoms are 2.69 Å apart. Of the host's other atoms, these have drawn apart: O–In from 2.21 to 3.46 Å and O–In from 2.21 to 3.32 Å.", "energy_eV": {"HSE06": 3984.106}, "of_which_Kumagai_Oba_correction_eV": 2.854, "nearest_atoms": ["C 1.99 -0.06 -0.34", "Mg -0.56 -0.84 -0.67", "O 1.18 0.71 -1.12", "O 2.83 0.72 0.45", "O 1.21 -0.86 0.49", "O 2.83 -0.83 -1.19", "O -1.69 -1.80 0.66", "O -1.74 0.47 -1.59", "O 0.58 -2.01 -1.81", "In -0.38 2.08 2.67", "In -2.71 -0.67 2.20", "In -3.17 1.75 -0.50", "O -1.86 0.81 3.50", "O -3.99 0.48 1.02", "In 2.05 2.61 -0.34", "In 2.07 -2.79 -0.36", "In 2.48 -0.58 2.35", "In 1.67 -0.59 -3.07", "O 0.38 3.04 0.99", "In 4.78 -0.60 -0.24", "O 3.62 -1.94 1.06"], "next_state_found": {"method": "HSE06", "higher_by_eV": {"HSE06": 0.07}, "net_spin_μB": 0, "structure": "One O lies between the sites, with 1 C at 1.29 Å, 3 O at 2.21 to 2.80 Å and 3 In at 2.23 to 2.76 Å. One C lies between the sites, with 3 O at 1.27 to 1.29 Å and 1 Mg at 2.49 Å. One Mg lies 0.38 Å from a 6-fold site of In, with 6 O at 2.01 to 2.31 Å and 1 C at 2.49 Å. A 4-fold site of O is empty, 1.06 Å from the O, 2.25 Å from the C and 4.64 Å from the Mg. A 4-fold site of O is empty, 2.77 Å from the O, 3.23 Å from the C and 4.22 Å from the Mg. The two empty sites are 3.33 Å apart."}}, {"method": "HSE06", "charge": 4, "stable_for_fermi_levels_eV": null, "net_spin_μB": 1, "structure": "One Mg lies 0.52 Å from a 6-fold site of In, with 5 O at 1.93 to 2.50 Å and 1 C at 2.56 Å. One C lies between the sites, with 3 O at 1.27 to 1.28 Å and 1 Mg at 2.56 Å. A 4-fold site of O is empty, 2.52 Å from the Mg and 2.76 Å from the C. Those two atoms are 2.56 Å apart. Of the host's other atoms, these have drawn apart: In–O from 2.23 to 3.03 Å and In–O from 2.21 to 3.19 Å. No atom near it has a moment of 0.1 μB.", "energy_eV": {"HSE06": 3986.325}, "of_which_Kumagai_Oba_correction_eV": 1.937}, {"method": "HSE06", "charge": 3, "stable_for_fermi_levels_eV": [1.92, 2.6], "net_spin_μB": 0, "structure": "One C lies between the sites, with 2 O at 1.27 to 1.28 Å, 1 In at 2.26 Å and 1 Mg at 2.52 Å. One Mg lies 0.43 Å from a 6-fold site of In, with 6 O at 2.02 to 2.36 Å and 1 C at 2.52 Å. A 4-fold site of O is empty, 2.31 Å from the C and 4.69 Å from the Mg. Those two atoms are 2.52 Å apart. Of the host's other atoms, these have drawn apart: In–O from 2.23 to 3.00 Å.", "energy_eV": {"HSE06": 3987.943}, "of_which_Kumagai_Oba_correction_eV": 1.007, "nearest_atoms": ["C 0.35 0.04 0.19", "Mg 0.57 -0.64 -2.23", "O -0.44 -0.91 -0.12", "O 1.48 0.00 -0.40", "O -0.90 -1.82 -2.94", "O 1.95 0.61 -3.02", "O 1.85 -2.19 -2.63", "O -0.79 0.95 -2.59", "In 0.53 2.08 1.15", "In -2.27 -1.02 1.12", "In 0.65 -0.64 3.36", "In -1.82 2.13 3.82", "O -0.85 -1.93 2.42", "O -0.53 0.57 4.58", "O -0.52 3.25 2.49", "O 1.85 0.92 2.45", "O -3.08 0.63 0.24", "In 3.21 -0.33 1.18"], "next_state_found": {"method": "HSE06", "higher_by_eV": {"HSE06": 0.15}, "net_spin_μB": 0, "structure": "One C lies between the sites, with 2 O at 1.27 to 1.28 Å, 1 In at 2.28 Å and 1 Mg at 2.55 Å. One Mg lies 0.43 Å from a 6-fold site of In, with 6 O at 2.00 to 2.41 Å and 1 C at 2.55 Å. A 4-fold site of O is empty, 2.26 Å from the C and 4.69 Å from the Mg. Those two atoms are 2.55 Å apart. Of the host's other atoms, these have drawn apart: In–O from 2.23 to 3.00 Å and In–O from 2.21 to 2.87 Å."}}, {"method": "HSE06", "charge": 1, "stable_for_fermi_levels_eV": null, "net_spin_μB": 0, "structure": "One C lies between the sites, with 2 O at 1.27 to 1.29 Å, 1 In at 2.22 Å and 1 Mg at 2.40 Å. One Mg lies 0.44 Å from a 6-fold site of In, with 5 O at 2.00 to 2.33 Å and 1 C at 2.40 Å. A 4-fold site of O is empty, 3.89 Å from the C and 2.09 Å from the Mg. Those two atoms are 2.40 Å apart. Of the host's other atoms, these have drawn apart: In–O from 2.18 to 2.95 Å and In–O from 2.23 to 2.98 Å.", "energy_eV": {"HSE06": 3993.403}, "of_which_Kumagai_Oba_correction_eV": 0.091}, {"method": "HSE06", "charge": 0, "stable_for_fermi_levels_eV": null, "net_spin_μB": 1, "structure": "One C lies 0.78 Å from a 4-fold site of O, with 1 O at 1.40 Å, 2 In at 2.22 to 2.23 Å and 1 Mg at 2.30 Å. One Mg lies on a 6-fold site of In, with 5 O at 2.04 to 2.13 Å and 1 C at 2.30 Å. Those two atoms are 2.30 Å apart. Of the host's other atoms, these have drawn apart: In–O from 2.23 to 3.17 Å. Its largest moments, in μB, are 0.64 on C and 0.15 on O.", "energy_eV": {"HSE06": 3996.685}, "of_which_Kumagai_Oba_correction_eV": 0}], "search": {"charges_tried": [-5, -4, -3, -2, -1, 0, 1, 2, 3, 4, 5, 6, 7], "r2SCAN_relaxations_in_the_small_cell": 744, "r2SCAN_relaxations_in_the_main_cell": 58, "HSE06_relaxations": 18}, "host_crystal": {"lattice": "relaxed in r²SCAN", "primitive_cell_Å": ["5.0785 5.0785 5.0785", "5.0785 -5.0785 -5.0785", "-5.0785 5.0785 -5.0785"], "atoms_Å": ["In 0.0000 0.0000 0.0000", "In 0.0000 5.0785 0.0000", "In 0.0000 0.0000 -5.0785", "In 5.0785 0.0000 0.0000", "In -2.1945 5.0785 -2.5393", "In 7.2731 0.0000 -2.5393", "In 2.1945 0.0000 -2.5393", "In 2.8840 5.0785 -2.5393", "In 2.5393 2.8840 0.0000", "In 2.5393 2.1945 -5.0785", "In 7.6178 2.1945 0.0000", "In -2.5393 2.8840 -5.0785", "In 0.0000 2.5393 -7.2731", "In 5.0785 2.5393 2.1945", "In 5.0785 2.5393 -2.8840", "In 0.0000 2.5393 -2.1945", "O 0.9685 1.4232 -3.7361", "O 4.1100 3.6553 -1.3424", "O -0.9685 3.6553 -3.7361", "O 6.0471 1.4232 -1.3424", "O 0.9685 8.7339 -1.3424", "O 4.1100 -3.6553 -3.7361", "O -0.9685 6.5017 -1.3424", "O 6.0471 -1.4232 -3.7361", "O 1.3424 6.0471 -3.6553", "O 3.7361 -0.9685 -1.4232", "O 1.3424 4.1100 -1.4232", "O 3.7361 0.9685 -3.6553", "O 3.7361 6.0471 3.6553", "O 1.3424 -0.9685 -8.7339", "O 3.7361 4.1100 1.4232", "O 1.3424 0.9685 -6.5017", "O 1.4232 6.4210 0.9685", "O 3.6553 -1.3424 -6.0471", "O 3.6553 6.4210 -0.9685", "O 1.4232 -1.3424 -4.1100", "O 3.6553 3.7361 -4.1100", "O 1.4232 1.3424 -0.9685", "O 1.4232 3.7361 -6.0471", "O 3.6553 1.3424 0.9685"], "static_permittivity_in_r2SCAN_xx_yy_zz": [10.5, 10.5, 10.5], "supercells": {"small": {"atoms": 80, "nearest_image_Å": 10.2}, "main": {"atoms": 160, "nearest_image_Å": 14.4, "matrix": [[-1, 1, 0], [-1, -1, -2], [-1, -2, -1]], "k_point": [-0.02, 0.52, -0.25]}, "large": {"atoms": 320, "nearest_image_Å": 17.6}}}, "notes_on_the_results": {"notes_with_values_in_HSE06_unless_they_name_another_method": ["C_O–Mg_In(+5) has a charge correction of 2.9 eV, so its energy is less sure.", "C_O–Mg_In(+5) fits a point charge poorly, so its correction may be off by 0.2 eV, by a rough estimate.", "C_O–Mg_In(+3) has rearranged so that its parts' sites are 4.28 Å apart, against 2.14 Å for the nearest such sites, so its binding and levels aren't those of a plain pair on nearest sites. One on neighbouring sites was 0.16 eV higher.", "C_O(+6) moves, in r²SCAN, by -0.20 eV in the large cell, so its energy isn't converged with the size.", "C_O(+6) has a charge correction of 5.0 eV, so its energy is less sure.", "C_O(+6) fits a point charge poorly, so its correction may be off by 0.3 eV, by a rough estimate.", "C_O(+4) has a state in which atoms of the host have joined or left their sites, which isn't counted, whether the host or a guest holds the further holes. It would lie under the less positive charges for a Fermi level below 2.35 eV. The state that is given lies 0.23 eV above it.", "Mg_In(+1) has a state in which atoms of the host have joined or left their sites to take the further holes, which isn't counted. It would lie under the less positive charges for a Fermi level below 1.19 eV. The state that is given lies 1.26 eV above it.", "Mg_In(+2) has a state in which atoms of the host have joined or left their sites to take the further holes, which isn't counted. It would lie under the less positive charges for a Fermi level below 0.95 eV.", "In HSE06 the host traps a hole by itself, 0.11 eV from the band's edge, so a further one that a defect holds no more than 0.05 eV deeper isn't counted."]}, "run_times": ["search of many r²SCAN relaxations, four at a time, in the small cell, 16 runs (80 atoms): 759 to 2,011 s each on 16 vCPUs (AMD EPYC, Intel Xeon).", "r²SCAN relaxation, in the main cell, 67 runs: 60 to 563 s each on 8 vCPUs (AMD EPYC, Intel Xeon).", "HSE06 band edges, in the primitive cell (40 atoms): 15 s on 32 vCPUs (AMD EPYC).", "r²SCAN band edges, in the primitive cell, 2 runs (40 atoms): 7 to 12 s each on 32 vCPUs (AMD EPYC).", "HSE06 relaxation, in the main cell, 19 runs: 6 to 16 s each on one H100.", "r²SCAN relaxation, in the large cell: 54 s on 32 vCPUs (AMD EPYC).", "r²SCAN relaxation, in the large cell, 4 runs: 8 to 12 s each on one H100.", "PBE0 relaxation, in the main cell, 6 runs: 7 to 10 s each on one H100.", "PBE0 band edges, in the primitive cell (40 atoms): 12 s on 32 vCPUs (AMD EPYC)."]}